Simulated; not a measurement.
{"formula": "CaMn(SO4)2", "space_group": "P-3m1", "property": "effective masses", "method": {"name": "r²SCAN+U without spin–orbit coupling or phonons, as the bare bands' conductivity masses, averaged over each edge's carriers at 300 K", "program": "The DFT code and BoltzTraP2 26.3.1"}, "notes": ["A carrier's mass is the harmonic mean over directions.", "The distance to the next band is the least at one k-point, among the states within 0.1 eV of the edge.", "The masses are averaged over magnetic domains.", "The moments are held in their order, which a real crystal may have lost at 300 K. Another order, even of nearly the same energy, can halve or double a heavy mass.", "These masses can depend strongly on the U, and with the same U two codes differed by a quarter in one of our tests. Real carriers in such a crystal may hop as small polarons, which are left out.", "The remaining notes are on the crystal's structure and ground state.", "In our tests on oxides of divalent Mn or Ni, the gap in r²SCAN with a U was mostly too narrow, by up to 1.8 eV.", "r²SCAN+U can choose the wrong magnetic order, or give one to a crystal that really has none."], "caution": "Some of these results are doubtful; see the notes after them.", "values": {"electron_mass_mₑ": 1.9, "electron_masses_by_direction_mₑ": {"in the ab plane": 2.0, "along c": 1.6}, "electron_density_of_states_mass_mₑ": 1.8, "effective_density_of_conduction_states_at_300_K_per_cm3": 6.3e+19, "distance_to_the_next_conduction_band_of_its_spin_eV": 0.38, "hole_mass_mₑ": 6.1, "hole_masses_by_direction_mₑ": {"in the ab plane": 4.4, "along c": 27}, "hole_density_of_states_mass_mₑ": 8.8, "effective_density_of_valence_states_at_300_K_per_cm3": 6.6e+20, "distance_to_the_next_valence_band_of_its_spin_eV": 0.03}, "structure": {"cell": {"a": 5.148, "c": 6.804}, "sites": [["Ca", "1a", 0, 0, 0], ["Mn", "1b", 0, 0, 0.5], ["S", "2d", "1/3", "2/3", 0.2119], ["O", "2d", "1/3", "2/3", -0.0033], ["O", "6i", 0.1764, 0.8236, 0.2835]], "relaxed_in": "r²SCAN+U (U = 1.7 eV on Mn)", "starting_structure": "a calculated one from the Alexandria database"}, "ground_state": {"method": "r²SCAN+U", "program": "dft", "energy_above_hull_meV_per_atom": 51, "magnetic_order": "antiferromagnetic"}, "notes_on_the_results": {"notes": ["The magnetic cell is twice as large as the crystal's primitive cell. That folds the bands, so the next band can be the same one, brought from another wavevector."], "on_the_method": {"known_error": "We have no test on magnets or on bands as narrow as its holes', whose masses depend strongly on the functional and the U, and whose real carriers often hop as small polarons."}}, "run_times": {"this_property": ["r²SCAN+U single point with band energies, 6 runs (24 atoms, 144 k-points, spin-polarised): from 15 s (bands at 1 k-point) to 96 s (bands at 297 k-points) on 16 vCPUs (AMD EPYC), summing to 5.8 min.", "BoltzTraP2, band interpolation and Boltzmann transport (24 atoms, 8 bands, 519 irreducible k-points): 5 s on 4 vCPUs (AMD EPYC).", "Together these used 93 vCPU-minutes."]}}